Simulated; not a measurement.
{"formula": "Ag2ZnF6", "space_group": "P2_1/c", "property": "band gap", "method": {"name": "HSE06, without phonons or spin–orbit coupling", "program": "dft", "known_error": "We have no test on such magnets, and in our tests on 44 magnetic insulators of 3d metals HSE06 missed the measured gap by 0.7 eV on average."}, "notes": ["Whether the gap is direct is judged in the zone of the magnetic cell, which is twice as large as the crystal's primitive cell and folds its bands.", "The remaining notes are on the crystal's structure and ground state.", "r²SCAN can choose the wrong magnetic order, or give one to a crystal that really has none."], "structure": {"cell": {"a": 5.507, "b": 5.167, "c": 10.424, "beta": 118.04}, "sites": [["Ag", "4e", 0.3049, 0.0658, 0.8128], ["Zn", "2a", 0, 0, 0], ["F", "4e", 0.0221, 0.2398, 0.363], ["F", "4e", 0.262, 0.695, 0.4555], ["F", "4e", 0.3526, 0.1478, 0.1827]], "relaxed_in": "r²SCAN", "starting_structure": "a calculated one from the Alexandria database"}, "values": {"band_gap_eV": 2.83, "gap_type": "direct", "least_direct_gap_eV": 2.83, "sizes_of_the_largest_moments_within_atomic_spheres_μB": {"Ag": 0.61, "F": 0.1}}, "ground_state": {"method": "r²SCAN", "program": "dft", "energy_above_hull_meV_per_atom": 70, "band_gap_eV": 1.03, "magnetic_order": "antiferromagnetic"}, "run_times": {"this_property": ["HSE06 single point with band energies (36 atoms, 16 k-points, bands at 6 k-points, spin-polarised): 74 s on 32 vCPUs (AMD EPYC)."]}}